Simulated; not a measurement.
{"series": "Knocking Br, kicked with any ligands of its own, off bare monoclinic HfO₂(-111), along the normal, after a modification (O replaced by 2 Br)", "what_changes": "the coverage, and with it the site", "about": "These values are gathered from the members' own records, and the series may have further members that aren't given here. A pair of members is compared in the methods that have both. The methods disagree on it if two put it in opposite orders, each by more than any stated margin, and it's otherwise too close to tell if one is within that margin. Signs are counted likewise. A percentage is null where the mean size is within the margin. Agreement between methods doesn't show that they're right.", "quantities": [{"quantity": "the least kick that takes it off, in eV", "methods_and_checks": ["Molecular dynamics in r²SCAN in VASP, on few k-points, with each threshold found to within 3%. Where surfaces are compared, each has one site, chosen for its few bonds to the host, and beside a foreign atom if any is. It needn't be the easiest site. A group's atoms all get the same velocity, and the threshold for a recoil of just one of them could be quite different. A sample was searched again in other functionals. Three thresholds in r²SCAN were checked against electron-beam damage. A threshold's largest part is the energy to free an atom, which was checked by 24 elements' cohesive energies, without zero-point or spin–orbit terms. In r²SCAN those are a mean of 0.36 eV (6%) off, and the differences between elements 0.51 eV (25%), of which 94% have the right sign. The three thresholds meet the marks that were set beforehand, and those differences miss theirs, of 20%. Neither check has a surface of this sort, so it's unchecked."], "members": [{"member": "1 in the cell, or 0.8 per nm²: Br from atom 108, with 2 bonds to Hf", "note": "Its own record lists doubts.", "r²SCAN": 5.86}, {"member": "4 in the cell, or 3.1 per nm²: Br from atom 109, with 1 bond to Hf", "note": "Its own record lists doubts.", "r²SCAN": 4.82}]}, {"quantity": "the frozen removal energy, in eV", "methods_and_checks": ["In VASP, on few k-points. The energy to take the kicked atoms far away with every atom frozen, theirs and the slab's, as single points on the r²SCAN structure. The slab and the free atoms are each neutral, and each the lowest that a few starting spins led to. The other methods start from r²SCAN's electronic states, and only rVV10 has long-range dispersion. Nothing relaxes, so it's more than a desorption energy. It can't be measured."], "members": [{"member": "1 in the cell, or 0.8 per nm²: Br from atom 108, with 2 bonds to Hf", "note": "Its own record lists doubts.", "r²SCAN": 5.16, "r²SCAN+rVV10": 5.32, "PBEsol": 5.21, "RPBE": 4.52, "HSE06": 5.0}, {"member": "4 in the cell, or 3.1 per nm²: Br from atom 109, with 1 bond to Hf", "note": "Its own record lists doubts.", "r²SCAN": 4.93, "r²SCAN+rVV10": 5.09, "PBEsol": 4.84, "RPBE": 4.31, "HSE06": 4.82}], "agreement": {"margin": 0.1, "all methods": {"on_each_member's_sign": {"agree": 2, "disagree": 0}, "on_each_pair's_order": {"agree": 1, "disagree": 0}}, "r²SCAN+rVV10 against r²SCAN": {"on_each_member's_sign": {"agree": 2, "disagree": 0}, "on_each_pair's_order": {"agree": 1, "disagree": 0}, "mean_difference": 0.16, "mean_absolute_difference_as_percent_of_the_mean_size": 3.2, "mean_absolute_difference_in_changes_between_members_as_percent_of_their_mean_size": 0.0}, "PBEsol against r²SCAN": {"on_each_member's_sign": {"agree": 2, "disagree": 0}, "on_each_pair's_order": {"agree": 1, "disagree": 0}, "mean_difference": -0.02, "mean_absolute_difference_as_percent_of_the_mean_size": 1.4, "mean_absolute_difference_in_changes_between_members_as_percent_of_their_mean_size": 60.9}, "RPBE against r²SCAN": {"on_each_member's_sign": {"agree": 2, "disagree": 0}, "on_each_pair's_order": {"agree": 1, "disagree": 0}, "mean_difference": -0.63, "mean_absolute_difference_as_percent_of_the_mean_size": 12.5, "mean_absolute_difference_in_changes_between_members_as_percent_of_their_mean_size": 8.7}, "HSE06 against r²SCAN": {"on_each_member's_sign": {"agree": 2, "disagree": 0}, "on_each_pair's_order": {"agree": 1, "disagree": 0}, "mean_difference": -0.135, "mean_absolute_difference_as_percent_of_the_mean_size": 2.7, "mean_absolute_difference_in_changes_between_members_as_percent_of_their_mean_size": 21.7}}}]}